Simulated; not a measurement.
{"material": "amorphous Mg₀.₆Y₀.₄O₁.₂ on GaN", "family": "amorphous insulators on GaN and silicon carbide", "design": {"channel": "GaN", "host": "Mg", "guest": "Y", "share": 0.4, "nitrogen": 0}, "what": "one periodic stack of amorphous Mg₀.₆Y₀.₄O₁.₂ and GaN(0001), with two interfaces", "formula": "Ga120Mg33Y22H18N120O75", "method": "Quenched from the melt with the learned potential PET-MAD, and partly relaxed in r²SCAN with the channel's inner planes held. The barriers use this stack's line-up, HSE06 edges for the channel, and dielectric-dependent PBE0 edges for the vibrating glass. The channel is two mirrored halves, whose backs are capped with hydrogen and face each other across a gap.", "check_against_measurements": {"summary": "Barriers for holes were compared with 18 photoemission values from three groups, mostly of simple oxides on GaN. A change of insulator within one group's values was 0.63 eV off, against 1.03 eV for predicting no change, but among the metal oxides alone it was hardly better than predicting no change. Barriers for electrons failed the same check (1.6 eV off, no better than no change), and oxynitrides, the interface's own dipole and the other properties are unchecked.", "properties": {"barrier for holes": {"bar": "missed, with an error in a change of 0.63 eV, where 0.5 was allowed and predicting no change gives 1.03", "least_change_taken_as_resolved": "0.65 eV"}}, "failed": {"barrier for electrons": "an error in a change of 1.63 eV, against a bar of 0.50 and 1.60 for predicting no change"}}, "caveats": ["The hybrid's gaps of these glasses can miss those of real films by about 2 eV either way. Silica's is 9.9 eV against a measured 8.9 (Afanas'ev and Stesmans, 2000), and MgO's barriers on GaN are 2.3 eV for holes and 0.1 for electrons, against a measured 1.2 and 2.8 (Supardan and colleagues, 2019)."], "why_null": "On GaN, this method put the conduction edge about 3 eV too low for MgO, and 1.5 eV too high for an oxide of Al and Ti, so it gives no barrier for electrons for insulators like those.", "caution": "Some of these results are doubtful; see the notes after them.", "against_photoemission": "This very pair wasn't compared. In the check's MgO on GaN, the insulator's conduction edge over the channel's valence edge is 2.91 eV below one group's measured value, and the barrier for holes is 1.12 eV above one group's measured value. This design may miss by another amount.", "quench_ps": 13.8, "barriers_ev": {"electrons": null, "holes": 2.006}, "r2scan_gap_at_one_k_point_ev": 2.281, "largest_force_left_ev_angstrom": 0.091, "structure_from_learned_potential": {"lattice_angstrom": [[9.567, 5.524, 0.0], [-9.567, 5.524, 0.0], [0.0, 0.0, 46.76]], "sites_fractional": [["Ga", 0.996, 0.496, 0.6003], ["Ga", 0.1663, 0.8327, 0.5989], ["Ga", 0.0021, 0.0, 0.5978], ["Ga", 0.1675, 0.3331, 0.5993], ["Ga", 0.3344, 0.6659, 0.6013], ["Ga", 0.3349, 0.167, 0.5993], ["Ga", 0.4993, 0.5017, 0.6001], ["Ga", 0.6666, 0.8334, 0.6004], ["Ga", 0.5011, 0.0024, 0.6011], ["Ga", 0.667, 0.3332, 0.6001], ["Ga", 0.8325, 0.665, 0.6007], ["Ga", 0.834, 0.1662, 0.5984], ["N", 0.1663, 0.6639, 0.5871], ["N", 0.3347, 0.9993, 0.5863], ["N", 0.169, 0.1677, 0.5854], ["N", 0.3335, 0.5014, 0.5863], ["N", 0.4993, 0.8343, 0.5874], ["N", 0.5011, 0.3355, 0.5863], ["N", 0.6669, 0.6673, 0.5867], ["N", 0.8326, 0.9981, 0.5857], ["N", 0.6659, 0.166, 0.5861], ["N", 0.8327, 0.4998, 0.5863], ["N", 0.9989, 0.8304, 0.5858], ["N", 0.0009, 0.3332, 0.5858], ["Ga", 0.1667, 0.6658, 0.545], ["Ga", 0.3339, 0.0001, 0.5445], ["Ga", 0.1674, 0.1672, 0.5441], ["Ga", 0.3337, 0.5006, 0.5446], ["Ga", 0.4998, 0.8336, 0.5451], ["Ga", 0.5002, 0.3339, 0.5447], ["Ga", 0.6669, 0.6668, 0.5448], ["Ga", 0.8328, 0.9994, 0.5442], ["Ga", 0.6662, 0.1666, 0.5445], ["Ga", 0.8332, 0.5001, 0.5446], ["Ga", 0.9996, 0.8323, 0.5443], ["Ga", 0.0003, 0.3337, 0.5443], ["N", 0.0, 0.5, 0.5308], ["N", 0.1667, 0.8333, 0.5308], ["N", 0.0, 0.0, 0.5308], ["N", 0.1667, 0.3333, 0.5308], ["N", 0.3333, 0.6667, 0.5308], ["N", 0.3333, 0.1667, 0.5308], ["N", 0.5, 0.5, 0.5308], ["N", 0.6667, 0.8333, 0.5308], ["N", 0.5, 0.0, 0.5308], ["N", 0.6667, 0.3333, 0.5308], ["N", 0.8333, 0.6667, 0.5308], ["N", 0.8333, 0.1667, 0.5308], ["Ga", 0.0, 0.5, 0.4889], ["Ga", 0.1667, 0.8333, 0.4889], ["Ga", 0.0, 0.0, 0.4889], ["Ga", 0.1667, 0.3333, 0.4889], ["Ga", 0.3333, 0.6667, 0.4889], ["Ga", 0.3333, 0.1667, 0.4889], ["Ga", 0.5, 0.5, 0.4889], ["Ga", 0.6667, 0.8333, 0.4889], ["Ga", 0.5, 0.0, 0.4889], ["Ga", 0.6667, 0.3333, 0.4889], ["Ga", 0.8333, 0.6667, 0.4889], ["Ga", 0.8333, 0.1667, 0.4889], ["N", 0.1667, 0.6667, 0.4753], ["N", 0.3333, 1.0, 0.4753], ["N", 0.1667, 0.1667, 0.4753], ["N", 0.3333, 0.5, 0.4753], ["N", 0.5, 0.8333, 0.4753], ["N", 0.5, 0.3333, 0.4753], ["N", 0.6667, 0.6667, 0.4753], ["N", 0.8333, 1.0, 0.4753], ["N", 0.6667, 0.1667, 0.4753], ["N", 0.8333, 0.5, 0.4753], ["N", 0.0, 0.8333, 0.4753], ["N", 1.0, 0.3333, 0.4753], ["Ga", 0.1667, 0.6667, 0.4334], ["Ga", 0.3333, 1.0, 0.4334], ["Ga", 0.1667, 0.1667, 0.4334], ["Ga", 0.3333, 0.5, 0.4334], ["Ga", 0.5, 0.8333, 0.4334], ["Ga", 0.5, 0.3333, 0.4334], ["Ga", 0.6667, 0.6667, 0.4334], ["Ga", 0.8333, 1.0, 0.4334], ["Ga", 0.6667, 0.1667, 0.4334], ["Ga", 0.8333, 0.5, 0.4334], ["Ga", 0.0, 0.8333, 0.4334], ["Ga", 1.0, 0.3333, 0.4334], ["N", 0.0, 0.5, 0.4197], ["N", 0.1667, 0.8333, 0.4197], ["N", 0.0, 0.0, 0.4197], ["N", 0.1667, 0.3333, 0.4197], ["N", 0.3333, 0.6667, 0.4197], ["N", 0.3333, 0.1667, 0.4197], ["N", 0.5, 0.5, 0.4197], ["N", 0.6667, 0.8333, 0.4197], ["N", 0.5, 0.0, 0.4197], ["N", 0.6667, 0.3333, 0.4197], ["N", 0.8333, 0.6667, 0.4197], ["N", 0.8333, 0.1667, 0.4197], ["Ga", 0.0, 0.5, 0.3779], ["Ga", 0.1667, 0.8333, 0.3779], ["Ga", 0.0, 0.0, 0.3779], ["Ga", 0.1667, 0.3333, 0.3779], ["Ga", 0.3333, 0.6667, 0.3779], ["Ga", 0.3333, 0.1667, 0.3779], ["Ga", 0.5, 0.5, 0.3779], ["Ga", 0.6667, 0.8333, 0.3779], ["Ga", 0.5, 0.0, 0.3779], ["Ga", 0.6667, 0.3333, 0.3779], ["Ga", 0.8333, 0.6667, 0.3779], ["Ga", 0.8333, 0.1667, 0.3779], ["N", 0.1667, 0.6667, 0.3642], ["N", 0.3333, 1.0, 0.3642], ["N", 0.1667, 0.1667, 0.3642], ["N", 0.3333, 0.5, 0.3642], ["N", 0.5, 0.8333, 0.3642], ["N", 0.5, 0.3333, 0.3642], ["N", 0.6667, 0.6667, 0.3642], ["N", 0.8333, 1.0, 0.3642], ["N", 0.6667, 0.1667, 0.3642], ["N", 0.8333, 0.5, 0.3642], ["N", 0.0, 0.8333, 0.3642], ["N", 1.0, 0.3333, 0.3642], ["H", 0.3333, 1.0, 0.3424], ["H", 0.1667, 0.1667, 0.3424], ["H", 0.3333, 0.5, 0.3424], ["H", 0.5, 0.8333, 0.3424], ["H", 0.6667, 0.6667, 0.3424], ["H", 0.6667, 0.1667, 0.3424], ["H", 0.8333, 0.5, 0.3424], ["H", 0.0, 0.8333, 0.3424], ["H", 1.0, 0.3333, 0.3424], ["Ga", 0.0009, 0.498, 0.0006], ["Ga", 0.1653, 0.8311, 0.9993], ["Ga", 0.0011, 0.9978, 0.0005], ["Ga", 0.166, 0.3294, 0.0007], ["Ga", 0.3326, 0.6649, 0.0008], ["Ga", 0.3345, 0.1653, 0.9991], ["Ga", 0.5028, 0.4959, 0.9999], ["Ga", 0.6644, 0.8294, 0.9996], ["Ga", 0.4999, 0.9982, 0.9988], ["Ga", 0.6652, 0.3287, 0.0001], ["Ga", 0.8339, 0.6675, 0.0008], ["Ga", 0.8309, 0.1642, 0.999], ["N", 0.1659, 0.6653, 0.0138], ["N", 0.3332, 0.9979, 0.013], ["N", 0.168, 0.1647, 0.0138], ["N", 0.3338, 0.4977, 0.0133], ["N", 0.4987, 0.8321, 0.0136], ["N", 0.5, 0.3291, 0.0141], ["N", 0.6653, 0.6645, 0.0138], ["N", 0.833, 0.9982, 0.0131], ["N", 0.6655, 0.1628, 0.0136], ["N", 0.8326, 0.497, 0.0135], ["N", 0.0016, 0.8329, 0.0144], ["N", 0.9989, 0.3299, 0.0136], ["Ga", 0.1665, 0.6668, 0.0555], ["Ga", 0.3336, 0.9998, 0.0549], ["Ga", 0.1672, 0.1662, 0.0555], ["Ga", 0.3337, 0.4997, 0.0553], ["Ga", 0.5, 0.8337, 0.0553], ["Ga", 0.4998, 0.3324, 0.0555], ["Ga", 0.6663, 0.6665, 0.0554], ["Ga", 0.8331, 0.9998, 0.0551], ["Ga", 0.6666, 0.166, 0.0553], ["Ga", 0.8331, 0.4995, 0.0553], ["Ga", 0.0006, 0.8333, 0.0557], ["Ga", 0.9996, 0.3326, 0.0554], ["N", 0.0, 0.5, 0.0692], ["N", 0.1667, 0.8333, 0.0692], ["N", 0.0, 0.0, 0.0692], ["N", 0.1667, 0.3333, 0.0692], ["N", 0.3333, 0.6667, 0.0692], ["N", 0.3333, 0.1667, 0.0692], ["N", 0.5, 0.5, 0.0692], ["N", 0.6667, 0.8333, 0.0692], ["N", 0.5, 0.0, 0.0692], ["N", 0.6667, 0.3333, 0.0692], ["N", 0.8333, 0.6667, 0.0692], ["N", 0.8333, 0.1667, 0.0692], ["Ga", 0.0, 0.5, 0.1111], ["Ga", 0.1667, 0.8333, 0.1111], ["Ga", 0.0, 0.0, 0.1111], ["Ga", 0.1667, 0.3333, 0.1111], ["Ga", 0.3333, 0.6667, 0.1111], ["Ga", 0.3333, 0.1667, 0.1111], ["Ga", 0.5, 0.5, 0.1111], ["Ga", 0.6667, 0.8333, 0.1111], ["Ga", 0.5, 0.0, 0.1111], ["Ga", 0.6667, 0.3333, 0.1111], ["Ga", 0.8333, 0.6667, 0.1111], ["Ga", 0.8333, 0.1667, 0.1111], ["N", 0.1667, 0.6667, 0.1248], ["N", 0.3333, 1.0, 0.1248], ["N", 0.1667, 0.1667, 0.1248], ["N", 0.3333, 0.5, 0.1248], ["N", 0.5, 0.8333, 0.1248], ["N", 0.5, 0.3333, 0.1248], ["N", 0.6667, 0.6667, 0.1248], ["N", 0.8333, 1.0, 0.1248], ["N", 0.6667, 0.1667, 0.1248], ["N", 0.8333, 0.5, 0.1248], ["N", 0.0, 0.8333, 0.1248], ["N", 1.0, 0.3333, 0.1248], ["Ga", 0.1667, 0.6667, 0.1666], ["Ga", 0.3333, 1.0, 0.1666], ["Ga", 0.1667, 0.1667, 0.1666], ["Ga", 0.3333, 0.5, 0.1666], ["Ga", 0.5, 0.8333, 0.1666], ["Ga", 0.5, 0.3333, 0.1666], ["Ga", 0.6667, 0.6667, 0.1666], ["Ga", 0.8333, 1.0, 0.1666], ["Ga", 0.6667, 0.1667, 0.1666], ["Ga", 0.8333, 0.5, 0.1666], ["Ga", 0.0, 0.8333, 0.1666], ["Ga", 1.0, 0.3333, 0.1666], ["N", 0.0, 0.5, 0.1803], ["N", 0.1667, 0.8333, 0.1803], ["N", 0.0, 0.0, 0.1803], ["N", 0.1667, 0.3333, 0.1803], ["N", 0.3333, 0.6667, 0.1803], ["N", 0.3333, 0.1667, 0.1803], ["N", 0.5, 0.5, 0.1803], ["N", 0.6667, 0.8333, 0.1803], ["N", 0.5, 0.0, 0.1803], ["N", 0.6667, 0.3333, 0.1803], ["N", 0.8333, 0.6667, 0.1803], ["N", 0.8333, 0.1667, 0.1803], ["Ga", 0.0, 0.5, 0.2222], ["Ga", 0.1667, 0.8333, 0.2222], ["Ga", 0.0, 0.0, 0.2222], ["Ga", 0.1667, 0.3333, 0.2222], ["Ga", 0.3333, 0.6667, 0.2222], ["Ga", 0.3333, 0.1667, 0.2222], ["Ga", 0.5, 0.5, 0.2222], ["Ga", 0.6667, 0.8333, 0.2222], ["Ga", 0.5, 0.0, 0.2222], ["Ga", 0.6667, 0.3333, 0.2222], ["Ga", 0.8333, 0.6667, 0.2222], ["Ga", 0.8333, 0.1667, 0.2222], ["N", 0.1667, 0.6667, 0.2359], ["N", 0.3333, 1.0, 0.2359], ["N", 0.1667, 0.1667, 0.2359], ["N", 0.3333, 0.5, 0.2359], ["N", 0.5, 0.8333, 0.2359], ["N", 0.5, 0.3333, 0.2359], ["N", 0.6667, 0.6667, 0.2359], ["N", 0.8333, 1.0, 0.2359], ["N", 0.6667, 0.1667, 0.2359], ["N", 0.8333, 0.5, 0.2359], ["N", 0.0, 0.8333, 0.2359], ["N", 1.0, 0.3333, 0.2359], ["H", 0.3333, 1.0, 0.2577], ["H", 0.1667, 0.1667, 0.2577], ["H", 0.3333, 0.5, 0.2577], ["H", 0.5, 0.8333, 0.2577], ["H", 0.6667, 0.6667, 0.2577], ["H", 0.6667, 0.1667, 0.2577], ["H", 0.8333, 0.5, 0.2577], ["H", 0.0, 0.8333, 0.2577], ["H", 1.0, 0.3333, 0.2577], ["O", 0.0064, 0.1629, 0.682], ["Mg", 0.3544, 0.835, 0.7308], ["Mg", 0.818, 0.4808, 0.6653], ["O", 0.3398, 0.6658, 0.6417], ["Mg", 0.5038, 0.3395, 0.6561], ["Mg", 0.1637, 0.8274, 0.8907], ["O", 0.6495, 0.47, 0.6853], ["O", 0.8881, 0.2195, 0.74], ["O", 0.7612, 0.685, 0.8055], ["Mg", 0.0015, 0.3301, 0.9418], ["Y", 0.9801, 0.3238, 0.8789], ["O", 0.8726, 0.004, 0.7909], ["O", 0.8506, 0.6762, 0.9623], ["O", 0.5052, 0.0147, 0.6419], ["O", 0.6111, 0.5254, 0.8537], ["O", 0.6607, 0.1318, 0.7766], ["O", 0.2788, 0.2798, 0.8019], ["Y", 0.0033, 0.8434, 0.6664], ["O", 0.4938, 0.4729, 0.9611], ["Mg", 0.3559, 0.1509, 0.8879], ["Mg", 0.1645, 0.6627, 0.9401], ["O", 0.3781, 0.5412, 0.8496], ["Mg", 0.5203, 0.9377, 0.7875], ["Mg", 0.1712, 0.1635, 0.6581], ["O", 0.3361, 0.1629, 0.9593], ["O", 0.9886, 0.6596, 0.6886], ["O", 0.8362, 0.8661, 0.6876], ["Y", 0.8298, 0.9887, 0.9347], ["Y", 0.1632, 0.1551, 0.9316], ["O", 0.7663, 0.8387, 0.8523], ["Y", 0.5141, 0.8518, 0.6697], ["O", 0.4883, 0.6604, 0.6949], ["O", 0.8366, 0.1857, 0.8426], ["O", 0.331, 0.8496, 0.6904], ["Mg", 0.4587, 0.4154, 0.7836], ["O", 0.6194, 0.39, 0.792], ["Mg", 0.3256, 0.9965, 0.6585], ["O", 0.2057, 0.7735, 0.853], ["O", 0.6636, 0.3225, 0.9604], ["O", 0.3047, 0.8001, 0.9104], ["Mg", 0.8494, 0.0089, 0.6553], ["O", 0.8358, 0.1635, 0.6377], ["Y", 0.2805, 0.1587, 0.7207], ["Y", 0.5704, 0.6777, 0.8271], ["Mg", 0.7277, 0.511, 0.8248], ["O", 0.1132, 0.476, 0.8462], ["O", 0.9912, 0.6835, 0.9091], ["Mg", 0.036, 0.5996, 0.8382], ["O", 0.6681, 0.4863, 0.9078], ["O", 0.496, 0.5035, 0.6399], ["O", 0.5117, 0.8509, 0.7505], ["O", 0.3663, 0.9959, 0.7943], ["O", 0.9256, 0.5037, 0.7435], ["O", 0.9978, 0.186, 0.9102], ["O", 0.3528, 0.3221, 0.9058], ["Y", 0.1551, 0.6548, 0.6644], ["Mg", 0.0417, 0.6978, 0.7279], ["O", 0.4976, 0.2113, 0.7356], ["Mg", 0.8899, 0.8775, 0.8195], ["O", 0.0868, 0.945, 0.8077], ["O", 0.1966, 0.7253, 0.7536], ["O", 0.9993, 0.6248, 0.7991], ["O", 0.8489, 0.5133, 0.8552], ["Mg", 0.1863, 0.2961, 0.766], ["Mg", 0.3715, 0.9394, 0.8366], ["O", 0.0085, 0.0042, 0.6369], ["O", 0.1473, 0.4861, 0.9102], ["O", 0.8296, 0.1717, 0.9592], ["Mg", 0.4655, 0.4885, 0.8811], ["Y", 0.8988, 0.0485, 0.7171], ["O", 0.4994, 0.0026, 0.9586], ["Y", 0.4948, 0.8302, 0.9325], ["O", 0.832, 0.6614, 0.6405], ["Mg", 0.9671, 0.3964, 0.7157], ["O", 0.6634, 0.3263, 0.6394], ["Mg", 0.242, 0.4436, 0.8183], ["O", 0.434, 0.5791, 0.7901], ["Mg", 0.0709, 0.541, 0.7727], ["Mg", 0.691, 0.1793, 0.6575], ["O", 0.4607, 0.6446, 0.9034], ["Mg", 0.2666, 0.1093, 0.8173], ["Mg", 0.9964, 0.3174, 0.6592], ["O", 0.2036, 0.0019, 0.9088], ["Y", 0.4861, 0.6409, 0.7443], ["Y", 0.8711, 0.194, 0.7924], ["O", 0.5177, 0.1829, 0.9102], ["O", 0.0099, 0.4972, 0.9605], ["Y", 0.3409, 0.494, 0.9383], ["O", 0.1596, 0.3207, 0.9605], ["O", 0.0075, 0.9967, 0.9607], ["O", 0.3868, 0.1174, 0.8494], ["O", 0.1917, 0.018, 0.6856], ["Mg", 0.0105, 0.9708, 0.7717], ["O", 0.6558, 0.8368, 0.9605], ["O", 0.821, 0.326, 0.9071], ["Y", 0.6693, 0.6623, 0.6694], ["O", 0.3272, 0.6614, 0.9607], ["Y", 0.6812, 0.1716, 0.726], ["O", 0.1669, 0.8295, 0.9595], ["O", 0.9849, 0.4825, 0.6399], ["O", 0.6707, 0.8407, 0.6403], ["O", 0.9909, 0.8051, 0.7534], ["Y", 0.6684, 0.3352, 0.8794], ["Mg", 0.9981, 0.828, 0.94], ["O", 0.8085, 0.3155, 0.6889], ["O", 0.3404, 0.1667, 0.6387], ["Y", 0.8358, 0.5061, 0.9389], ["Y", 0.701, 0.9873, 0.8616], ["O", 0.6818, 0.029, 0.6938], ["O", 0.5246, 0.8852, 0.8299], ["O", 0.6656, 0.0003, 0.9066], ["O", 0.168, 0.3298, 0.6389], ["O", 0.0937, 0.3844, 0.7854], ["O", 0.1698, 0.8345, 0.6387], ["Y", 0.8064, 0.6832, 0.8839], ["Mg", 0.1417, 0.8212, 0.7856], ["Y", 0.2806, 0.6331, 0.8767], ["Mg", 0.3312, 0.9951, 0.941], ["Mg", 0.5407, 0.4119, 0.7198], ["Mg", 0.6633, 0.1654, 0.9363], ["O", 0.8829, 0.8605, 0.9098], ["O", 0.6422, 0.5849, 0.7424], ["Y", 0.8117, 0.5981, 0.7676], ["Y", 0.3195, 0.4779, 0.6704], ["Mg", 0.5264, 0.1933, 0.7795], ["O", 0.357, 0.312, 0.6872], ["Mg", 0.5063, 0.3253, 0.9391], ["O", 0.1322, 0.4726, 0.69], ["O", 0.0943, 0.1183, 0.7444], ["O", 0.3652, 0.3849, 0.7441]]}, "structure_after_r2scan": {"lattice_angstrom": [[9.567, 5.524, 0.0], [-9.567, 5.524, 0.0], [0.0, 0.0, 46.76]], "sites_fractional": [["Ga", 0.9966, 0.4957, 0.6006], ["Ga", 0.1672, 0.8326, 0.599], ["Ga", 0.0029, 0.0003, 0.598], ["Ga", 0.1682, 0.3331, 0.5995], ["Ga", 0.335, 0.6659, 0.6011], ["Ga", 0.3357, 0.1668, 0.5995], ["Ga", 0.5004, 0.502, 0.6003], ["Ga", 0.6681, 0.8334, 0.6004], ["Ga", 0.502, 0.0029, 0.601], ["Ga", 0.6677, 0.333, 0.6001], ["Ga", 0.8331, 0.6649, 0.601], ["Ga", 0.8353, 0.1663, 0.5985], ["N", 0.1668, 0.6638, 0.5873], ["N", 0.3352, 0.9994, 0.5863], ["N", 0.1699, 0.1678, 0.5856], ["N", 0.3346, 0.5014, 0.5864], ["N", 0.5005, 0.8344, 0.5875], ["N", 0.5018, 0.3355, 0.5865], ["N", 0.6679, 0.6673, 0.5868], ["N", 0.8338, 0.9984, 0.5858], ["N", 0.6672, 0.1662, 0.5862], ["N", 0.8335, 0.4998, 0.5865], ["N", 0.9997, 0.8306, 0.5861], ["N", 0.0018, 0.3335, 0.5859], ["Ga", 0.1667, 0.6658, 0.545], ["Ga", 0.334, 0.0001, 0.5445], ["Ga", 0.1675, 0.1673, 0.5442], ["Ga", 0.3337, 0.5004, 0.5447], ["Ga", 0.5, 0.8336, 0.5452], ["Ga", 0.5005, 0.334, 0.5448], ["Ga", 0.6671, 0.6668, 0.5449], ["Ga", 0.833, 0.9995, 0.5443], ["Ga", 0.6663, 0.1666, 0.5446], ["Ga", 0.8334, 0.5002, 0.5448], ["Ga", 0.9995, 0.8324, 0.5445], ["Ga", 0.0005, 0.3338, 0.5444], ["N", 0.0, 0.5, 0.5308], ["N", 0.1667, 0.8333, 0.5308], ["N", 0.0, 0.0, 0.5308], ["N", 0.1667, 0.3333, 0.5308], ["N", 0.3333, 0.6667, 0.5308], ["N", 0.3333, 0.1667, 0.5308], ["N", 0.5, 0.5, 0.5308], ["N", 0.6667, 0.8333, 0.5308], ["N", 0.5, 0.0, 0.5308], ["N", 0.6667, 0.3333, 0.5308], ["N", 0.8333, 0.6667, 0.5308], ["N", 0.8333, 0.1667, 0.5308], ["Ga", 0.0, 0.5, 0.4889], ["Ga", 0.1667, 0.8333, 0.4889], ["Ga", 0.0, 0.0, 0.4889], ["Ga", 0.1667, 0.3333, 0.4889], ["Ga", 0.3333, 0.6667, 0.4889], ["Ga", 0.3333, 0.1667, 0.4889], ["Ga", 0.5, 0.5, 0.4889], ["Ga", 0.6667, 0.8333, 0.4889], ["Ga", 0.5, 0.0, 0.4889], ["Ga", 0.6667, 0.3333, 0.4889], ["Ga", 0.8333, 0.6667, 0.4889], ["Ga", 0.8333, 0.1667, 0.4889], ["N", 0.1667, 0.6667, 0.4753], ["N", 0.3333, 1.0, 0.4753], ["N", 0.1667, 0.1667, 0.4753], ["N", 0.3333, 0.5, 0.4753], ["N", 0.5, 0.8333, 0.4753], ["N", 0.5, 0.3333, 0.4753], ["N", 0.6667, 0.6667, 0.4753], ["N", 0.8333, 1.0, 0.4753], ["N", 0.6667, 0.1667, 0.4753], ["N", 0.8333, 0.5, 0.4753], ["N", 0.0, 0.8333, 0.4753], ["N", 1.0, 0.3333, 0.4753], ["Ga", 0.1667, 0.6667, 0.4334], ["Ga", 0.3333, 1.0, 0.4334], ["Ga", 0.1667, 0.1667, 0.4334], ["Ga", 0.3333, 0.5, 0.4334], ["Ga", 0.5, 0.8333, 0.4334], ["Ga", 0.5, 0.3333, 0.4334], ["Ga", 0.6667, 0.6667, 0.4334], ["Ga", 0.8333, 1.0, 0.4334], ["Ga", 0.6667, 0.1667, 0.4334], ["Ga", 0.8333, 0.5, 0.4334], ["Ga", 0.0, 0.8333, 0.4334], ["Ga", 1.0, 0.3333, 0.4334], ["N", 0.0, 0.5, 0.4197], ["N", 0.1667, 0.8333, 0.4197], ["N", 0.0, 0.0, 0.4197], ["N", 0.1667, 0.3333, 0.4197], ["N", 0.3333, 0.6667, 0.4197], ["N", 0.3333, 0.1667, 0.4197], ["N", 0.5, 0.5, 0.4197], ["N", 0.6667, 0.8333, 0.4197], ["N", 0.5, 0.0, 0.4197], ["N", 0.6667, 0.3333, 0.4197], ["N", 0.8333, 0.6667, 0.4197], ["N", 0.8333, 0.1667, 0.4197], ["Ga", 0.0, 0.5, 0.3779], ["Ga", 0.1667, 0.8333, 0.3779], ["Ga", 0.0, 0.0, 0.3779], ["Ga", 0.1667, 0.3333, 0.3779], ["Ga", 0.3333, 0.6667, 0.3779], ["Ga", 0.3333, 0.1667, 0.3779], ["Ga", 0.5, 0.5, 0.3779], ["Ga", 0.6667, 0.8333, 0.3779], ["Ga", 0.5, 0.0, 0.3779], ["Ga", 0.6667, 0.3333, 0.3779], ["Ga", 0.8333, 0.6667, 0.3779], ["Ga", 0.8333, 0.1667, 0.3779], ["N", 0.1667, 0.6667, 0.3642], ["N", 0.3333, 1.0, 0.3642], ["N", 0.1667, 0.1667, 0.3642], ["N", 0.3333, 0.5, 0.3642], ["N", 0.5, 0.8333, 0.3642], ["N", 0.5, 0.3333, 0.3642], ["N", 0.6667, 0.6667, 0.3642], ["N", 0.8333, 1.0, 0.3642], ["N", 0.6667, 0.1667, 0.3642], ["N", 0.8333, 0.5, 0.3642], ["N", 0.0, 0.8333, 0.3642], ["N", 1.0, 0.3333, 0.3642], ["H", 0.3333, 1.0, 0.3424], ["H", 0.1667, 0.1667, 0.3424], ["H", 0.3333, 0.5, 0.3424], ["H", 0.5, 0.8333, 0.3424], ["H", 0.6667, 0.6667, 0.3424], ["H", 0.6667, 0.1667, 0.3424], ["H", 0.8333, 0.5, 0.3424], ["H", 0.0, 0.8333, 0.3424], ["H", 1.0, 0.3333, 0.3424], ["Ga", 0.0002, 0.5009, 0.0007], ["Ga", 0.1647, 0.8341, 0.9994], ["Ga", 0.0003, 0.0004, 0.0007], ["Ga", 0.1653, 0.3321, 0.0008], ["Ga", 0.3319, 0.6679, 0.0008], ["Ga", 0.3338, 0.1681, 0.9993], ["Ga", 0.5015, 0.4987, 0.9999], ["Ga", 0.6641, 0.8325, 0.9996], ["Ga", 0.4991, 0.001, 0.999], ["Ga", 0.6645, 0.3315, 0.0002], ["Ga", 0.8331, 0.6698, 0.0009], ["Ga", 0.8304, 0.1672, 0.9992], ["N", 0.1656, 0.6681, 0.0138], ["N", 0.3327, 0.0006, 0.013], ["N", 0.1675, 0.1673, 0.0137], ["N", 0.333, 0.5004, 0.0133], ["N", 0.4984, 0.8348, 0.0135], ["N", 0.4994, 0.3321, 0.0141], ["N", 0.6648, 0.6673, 0.0137], ["N", 0.8325, 0.001, 0.0131], ["N", 0.6649, 0.1654, 0.0136], ["N", 0.8322, 0.4995, 0.0136], ["N", 0.0011, 0.8356, 0.0144], ["N", 0.9985, 0.3327, 0.0136], ["Ga", 0.1665, 0.6673, 0.0555], ["Ga", 0.3334, 0.0002, 0.0549], ["Ga", 0.1672, 0.1667, 0.0554], ["Ga", 0.3336, 0.5002, 0.0553], ["Ga", 0.5, 0.8341, 0.0553], ["Ga", 0.4998, 0.333, 0.0555], ["Ga", 0.6663, 0.6669, 0.0554], ["Ga", 0.8332, 0.0003, 0.0551], ["Ga", 0.6662, 0.1663, 0.0553], ["Ga", 0.833, 0.4998, 0.0554], ["Ga", 0.0006, 0.8338, 0.0557], ["Ga", 0.9995, 0.333, 0.0554], ["N", 0.0, 0.5, 0.0692], ["N", 0.1667, 0.8333, 0.0692], ["N", 0.0, 0.0, 0.0692], ["N", 0.1667, 0.3333, 0.0692], ["N", 0.3333, 0.6667, 0.0692], ["N", 0.3333, 0.1667, 0.0692], ["N", 0.5, 0.5, 0.0692], ["N", 0.6667, 0.8333, 0.0692], ["N", 0.5, 0.0, 0.0692], ["N", 0.6667, 0.3333, 0.0692], ["N", 0.8333, 0.6667, 0.0692], ["N", 0.8333, 0.1667, 0.0692], ["Ga", 0.0, 0.5, 0.1111], ["Ga", 0.1667, 0.8333, 0.1111], ["Ga", 0.0, 0.0, 0.1111], ["Ga", 0.1667, 0.3333, 0.1111], ["Ga", 0.3333, 0.6667, 0.1111], ["Ga", 0.3333, 0.1667, 0.1111], ["Ga", 0.5, 0.5, 0.1111], ["Ga", 0.6667, 0.8333, 0.1111], ["Ga", 0.5, 0.0, 0.1111], ["Ga", 0.6667, 0.3333, 0.1111], ["Ga", 0.8333, 0.6667, 0.1111], ["Ga", 0.8333, 0.1667, 0.1111], ["N", 0.1667, 0.6667, 0.1248], ["N", 0.3333, 1.0, 0.1248], ["N", 0.1667, 0.1667, 0.1248], ["N", 0.3333, 0.5, 0.1248], ["N", 0.5, 0.8333, 0.1248], ["N", 0.5, 0.3333, 0.1248], ["N", 0.6667, 0.6667, 0.1248], ["N", 0.8333, 1.0, 0.1248], ["N", 0.6667, 0.1667, 0.1248], ["N", 0.8333, 0.5, 0.1248], ["N", 0.0, 0.8333, 0.1248], ["N", 1.0, 0.3333, 0.1248], ["Ga", 0.1667, 0.6667, 0.1666], ["Ga", 0.3333, 1.0, 0.1666], ["Ga", 0.1667, 0.1667, 0.1666], ["Ga", 0.3333, 0.5, 0.1666], ["Ga", 0.5, 0.8333, 0.1666], ["Ga", 0.5, 0.3333, 0.1666], ["Ga", 0.6667, 0.6667, 0.1666], ["Ga", 0.8333, 1.0, 0.1666], ["Ga", 0.6667, 0.1667, 0.1666], ["Ga", 0.8333, 0.5, 0.1666], ["Ga", 0.0, 0.8333, 0.1666], ["Ga", 1.0, 0.3333, 0.1666], ["N", 0.0, 0.5, 0.1803], ["N", 0.1667, 0.8333, 0.1803], ["N", 0.0, 0.0, 0.1803], ["N", 0.1667, 0.3333, 0.1803], ["N", 0.3333, 0.6667, 0.1803], ["N", 0.3333, 0.1667, 0.1803], ["N", 0.5, 0.5, 0.1803], ["N", 0.6667, 0.8333, 0.1803], ["N", 0.5, 0.0, 0.1803], ["N", 0.6667, 0.3333, 0.1803], ["N", 0.8333, 0.6667, 0.1803], ["N", 0.8333, 0.1667, 0.1803], ["Ga", 0.0, 0.5, 0.2222], ["Ga", 0.1667, 0.8333, 0.2222], ["Ga", 0.0, 0.0, 0.2222], ["Ga", 0.1667, 0.3333, 0.2222], ["Ga", 0.3333, 0.6667, 0.2222], ["Ga", 0.3333, 0.1667, 0.2222], ["Ga", 0.5, 0.5, 0.2222], ["Ga", 0.6667, 0.8333, 0.2222], ["Ga", 0.5, 0.0, 0.2222], ["Ga", 0.6667, 0.3333, 0.2222], ["Ga", 0.8333, 0.6667, 0.2222], ["Ga", 0.8333, 0.1667, 0.2222], ["N", 0.1667, 0.6667, 0.2359], ["N", 0.3333, 1.0, 0.2359], ["N", 0.1667, 0.1667, 0.2359], ["N", 0.3333, 0.5, 0.2359], ["N", 0.5, 0.8333, 0.2359], ["N", 0.5, 0.3333, 0.2359], ["N", 0.6667, 0.6667, 0.2359], ["N", 0.8333, 1.0, 0.2359], ["N", 0.6667, 0.1667, 0.2359], ["N", 0.8333, 0.5, 0.2359], ["N", 0.0, 0.8333, 0.2359], ["N", 1.0, 0.3333, 0.2359], ["H", 0.3333, 1.0, 0.2577], ["H", 0.1667, 0.1667, 0.2577], ["H", 0.3333, 0.5, 0.2577], ["H", 0.5, 0.8333, 0.2577], ["H", 0.6667, 0.6667, 0.2577], ["H", 0.6667, 0.1667, 0.2577], ["H", 0.8333, 0.5, 0.2577], ["H", 0.0, 0.8333, 0.2577], ["H", 1.0, 0.3333, 0.2577], ["O", 0.0104, 0.1643, 0.6824], ["Mg", 0.355, 0.8404, 0.7299], ["Mg", 0.8173, 0.4786, 0.6656], ["O", 0.3392, 0.665, 0.6416], ["Mg", 0.5044, 0.3394, 0.6563], ["Mg", 0.1602, 0.8333, 0.8908], ["O", 0.6488, 0.4685, 0.6856], ["O", 0.8849, 0.2168, 0.7404], ["O", 0.7605, 0.692, 0.8058], ["Mg", 0.999, 0.3347, 0.9417], ["Y", 0.9763, 0.3307, 0.8789], ["O", 0.8725, 0.0102, 0.791], ["O", 0.8483, 0.6784, 0.9625], ["O", 0.5063, 0.0149, 0.6416], ["O", 0.6063, 0.5324, 0.8539], ["O", 0.6612, 0.1377, 0.7773], ["O", 0.2778, 0.2887, 0.8022], ["Y", 0.005, 0.8442, 0.6662], ["O", 0.4888, 0.4772, 0.9611], ["Mg", 0.3521, 0.1569, 0.8879], ["Mg", 0.1619, 0.6676, 0.9399], ["O", 0.3737, 0.5485, 0.849], ["Mg", 0.5185, 0.9445, 0.7872], ["Mg", 0.1729, 0.1645, 0.6583], ["O", 0.3333, 0.167, 0.9594], ["O", 0.9905, 0.6615, 0.6889], ["O", 0.8395, 0.8661, 0.6882], ["Y", 0.8272, 0.995, 0.9345], ["Y", 0.16, 0.1593, 0.9319], ["O", 0.7644, 0.8457, 0.8525], ["Y", 0.5145, 0.8504, 0.6685], ["O", 0.4886, 0.6624, 0.6947], ["O", 0.8344, 0.1915, 0.8428], ["O", 0.3335, 0.8508, 0.6897], ["Mg", 0.4573, 0.4236, 0.7844], ["O", 0.6185, 0.3981, 0.7917], ["Mg", 0.3264, 0.9956, 0.6587], ["O", 0.2028, 0.7814, 0.8531], ["O", 0.6615, 0.3276, 0.9605], ["O", 0.3023, 0.8073, 0.9105], ["Mg", 0.849, 0.0088, 0.656], ["O", 0.8376, 0.1638, 0.6378], ["Y", 0.2841, 0.1649, 0.7204], ["Y", 0.5678, 0.6868, 0.8272], ["Mg", 0.7216, 0.5171, 0.8251], ["O", 0.1087, 0.4828, 0.8465], ["O", 0.9878, 0.6884, 0.909], ["Mg", 0.0318, 0.6065, 0.8383], ["O", 0.6653, 0.4897, 0.908], ["O", 0.4977, 0.5042, 0.6401], ["O", 0.5182, 0.8665, 0.7491], ["O", 0.3653, 0.0053, 0.7944], ["O", 0.9279, 0.5109, 0.7441], ["O", 0.9957, 0.193, 0.9102], ["O", 0.348, 0.3272, 0.9056], ["Y", 0.1554, 0.6545, 0.6647], ["Mg", 0.0428, 0.7053, 0.7281], ["O", 0.4999, 0.2124, 0.7354], ["Mg", 0.8884, 0.8842, 0.8197], ["O", 0.0881, 0.9543, 0.8089], ["O", 0.2006, 0.7355, 0.7538], ["O", 0.0024, 0.6349, 0.7993], ["O", 0.8436, 0.5171, 0.8552], ["Mg", 0.1911, 0.308, 0.7654], ["Mg", 0.3696, 0.9463, 0.8365], ["O", 0.0091, 0.005, 0.6372], ["O", 0.1438, 0.4937, 0.9101], ["O", 0.8275, 0.1766, 0.9595], ["Mg", 0.4575, 0.4927, 0.8805], ["Y", 0.9042, 0.0499, 0.7172], ["O", 0.4968, 0.0066, 0.9588], ["Y", 0.493, 0.8347, 0.9326], ["O", 0.8327, 0.6613, 0.6408], ["Mg", 0.9634, 0.3977, 0.7163], ["O", 0.6641, 0.3257, 0.6395], ["Mg", 0.2361, 0.4485, 0.8185], ["O", 0.4397, 0.5914, 0.7893], ["Mg", 0.0745, 0.5516, 0.7728], ["Mg", 0.6917, 0.1782, 0.6577], ["O", 0.4559, 0.6494, 0.9032], ["Mg", 0.27, 0.1189, 0.8175], ["Mg", 0.9972, 0.3169, 0.6598], ["O", 0.2005, 0.0074, 0.9087], ["Y", 0.4951, 0.6521, 0.7436], ["Y", 0.8714, 0.2005, 0.7921], ["O", 0.5129, 0.1876, 0.9105], ["O", 0.0075, 0.5013, 0.9607], ["Y", 0.3365, 0.4981, 0.938], ["O", 0.157, 0.3255, 0.9606], ["O", 0.0041, 0.0008, 0.9608], ["O", 0.3937, 0.1291, 0.8496], ["O", 0.193, 0.0169, 0.6865], ["Mg", 0.0165, 0.9835, 0.7727], ["O", 0.6547, 0.8429, 0.9606], ["O", 0.8153, 0.3293, 0.907], ["Y", 0.6712, 0.6624, 0.6702], ["O", 0.3253, 0.6658, 0.9607], ["Y", 0.677, 0.1593, 0.726], ["O", 0.1646, 0.8343, 0.9597], ["O", 0.9855, 0.4817, 0.6403], ["O", 0.6737, 0.8393, 0.6403], ["O", 0.9962, 0.8169, 0.754], ["Y", 0.6628, 0.3381, 0.8792], ["Mg", 0.9938, 0.8313, 0.9402], ["O", 0.8049, 0.3121, 0.6897], ["O", 0.341, 0.1657, 0.6389], ["Y", 0.8336, 0.5098, 0.9386], ["Y", 0.6982, 0.9933, 0.8615], ["O", 0.6866, 0.0269, 0.6923], ["O", 0.5211, 0.8898, 0.8299], ["O", 0.6623, 0.0045, 0.9066], ["O", 0.1684, 0.3303, 0.6389], ["O", 0.0953, 0.3929, 0.785], ["O", 0.1707, 0.8339, 0.6387], ["Y", 0.8013, 0.6873, 0.8841], ["Mg", 0.1429, 0.8304, 0.7859], ["Y", 0.2774, 0.6411, 0.8765], ["Mg", 0.3298, 0.0002, 0.9406], ["Mg", 0.5503, 0.4174, 0.7212], ["Mg", 0.6601, 0.1702, 0.9364], ["O", 0.8782, 0.8637, 0.9102], ["O", 0.654, 0.6001, 0.741], ["Y", 0.8161, 0.6094, 0.7681], ["Y", 0.3199, 0.4789, 0.6703], ["Mg", 0.5294, 0.202, 0.7789], ["O", 0.3547, 0.3123, 0.6867], ["Mg", 0.5044, 0.3314, 0.9391], ["O", 0.1313, 0.473, 0.6909], ["O", 0.1005, 0.1287, 0.7448], ["O", 0.3741, 0.394, 0.7444]]}, "definitions": "The barrier for holes is the channel's valence edge less the insulator's, and that for electrons is the insulator's conduction edge less the channel's. By our own rule, the glass's valence edge passes over one filled level for every 20 anions, which in oxides usually puts it 0.2 to 0.7 eV under the highest, and with nitrogen can put it further. Its conduction edge passes over up to as many empty levels that are spread over fewer than ten atoms.", "notes_on_the_results": {"known_limit": "Against 12 measured cases on GaN and SiC, ten of this method's conduction edges were within about 0.8 eV, as often high as low. MgO's was about 3 eV too low, and that of an oxide of Al and Ti 1.5 eV too high. So a change in the barrier for electrons between insulators was no better than predicting none. "}, "run_times": ["r²SCAN and HSE06 on the channel's crystal (4 atoms): 11 s on 16 vCPUs (Intel Xeon).", "melt, quench and vibrations of the glass with PET-MAD, 6 runs (110 atoms): 3,032 to 3,095 s each on 4 vCPUs (AMD EPYC).", "r²SCAN relaxation of the glass in the DFT code, 6 runs (110 atoms): 83 to 278 s each on 16 vCPUs (AMD EPYC, Intel Xeon).", "levels of the glass in the DFT code, once with HSE06 and twice with dielectric-dependent PBE0, 6 runs (110 atoms): 227 to 669 s each on 16 vCPUs (AMD EPYC, Intel Xeon).", "melt and quench of the insulator on the channel with PET-MAD, 10 runs (298 atoms): 686 to 2,311 s each on 16 vCPUs (AMD EPYC, Intel Xeon).", "r²SCAN relaxation of the stack in the DFT code, 10 runs (388 atoms): 307 to 519 s each on 16 vCPUs (AMD EPYC, Intel Xeon)."]}